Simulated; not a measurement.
{"formula": "Gd3InO6", "space_group": "R-3", "property": "lattice thermal conductivity", "of": {"temperature_K": 600}, "method": {"name": "the phonons' Boltzmann equation with three-phonon, four-phonon and isotope scattering but none by spins, and wave-like tunnelling between branches, on forces from r²SCAN", "program": "The DFT code, phono3py 4.13 and FourPhonon 1.3, with our own scripts for the force constants", "known_error": "In our test of r²SCAN near 300 K on 44 crystals that are bonded in three dimensions, it lay typically 13% above single crystals' measured values and 50% above polycrystals', and one in ten was off by a factor of 2. None of those was a metal or a magnet, or held hydrogen."}, "notes": ["The crystal is taken as perfectly ordered, and any mixing of its elements on one kind of site, as in a solid solution, would usually lower the conductivity, and greatly if their masses differ widely.", "The conductivity is a mean over directions, for the perfect lattice as it is at 0 K, whether or not that survives to this temperature.", "The force constants were fitted to the forces in 70 randomly displaced supercells, with Born charges found by perturbation theory with PBEsol, on the crystal as relaxed in that.", "The forces are those of the antiferromagnetic state that was calculated, at 0 K. Heat that the spins carry is left out, and so is their scattering of phonons. That scattering would lower the lattice's part, above all where the spins are disordered. In our test at 300 K, MnF₂, MnO and MnTe, and NiO and Fe₂O₃ with a U, came out at 0.7 to 1.4 times their measured conductivities, but Cr₂O₃ at 3.4 times.", "The strongest bonds set the cubic forces' share, which says little of a loosely held atom.", "The carriers' medians are weighted by the heat that each mode carries, and that of the free path needn't be the product of the other two. These medians follow whichever modes still carry the heat, so more scattering can raise them.", "Branches are counted from the lowest at each wavevector.", "The phonons' mesh has 375 wavevectors, and a listed mode's share of the heat is that of all its equivalent wavevectors together. The modes nearest Γ also stand for the longer waves that the mesh misses, so their shares, and those of the lowest frequencies, depend on the mesh.", "Tunnelling between branches is in the conductivity, and is left out of the shares of the heat and of the medians.", "The grains' walls are taken to scatter every phonon. The values by axis within one grain have the bulk crystal's tunnelling.", "An element's sites are numbered in the order in which the structure lists them.", "The heat capacity and the diffusivity too are the vibrations' alone.", "Wavevectors q are in the reciprocal axes of the conventional cell.", "The remaining notes are on the crystal's structure and ground state.", "The gap in r²SCAN is typically 20 to 30% too narrow, by our tests.", "r²SCAN can choose the wrong magnetic order, or give one to a crystal that really has none."], "caution": "The crystal's structure or ground state is in some doubt; see the notes after the results.", "structure": {"cell": {"a": 9.666, "c": 11.167}, "sites": [["Gd", "18f", 0.0404, 0.2665, 0.2062], ["In", "3a", 0, 0, 0], ["In", "3b", 0, 0, 0.5], ["O", "18f", 0.0281, 0.1864, 0.8771], ["O", "18f", 0.0276, 0.2117, 0.4033]], "relaxed_in": "r²SCAN", "starting_structure": "a calculated one from the Materials Project"}, "values": {"conductivity_W_per_m_K": 5.2, "conductivity_by_axis_W_per_m_K": {"a": 5.4, "b": 5.4, "c": 4.7}, "isotopically_pure_conductivity_W_per_m_K": 5.2, "conductivity_in_100_nm_grains_W_per_m_K": 3.4, "conductivity_by_axis_within_one_100_nm_grain_W_per_m_K": {"a": 3.6, "b": 3.6, "c": 3.0}, "frequency_below_which_heat_is_carried_in_100_nm_grains_cm-1": {"50%": 62, "90%": 150}, "percent_of_heat_by_the_lowest_three_branches_in_100_nm_grains": 66, "lattice_thermal_diffusivity_mm2_per_s": 2.0, "isochoric_heat_capacity_MJ_per_m3_K": 2.61, "heat_carriers": {"median_free_path_nm": 51, "median_speed_km_per_s": 2.6, "median_lifetime_ps": 17, "percent_of_heat_capacity_that_carries_half_the_heat": 0.5}, "frequency_below_which_heat_is_carried_cm-1": {"50%": 50, "90%": 125}, "percent_of_heat_by_frequency_cm-1": {"0 to 20": 5, "20 to 40": 29, "40 to 60": 31, "60 to 80": 12, "80 to 100": 7, "100 to 120": 4, "120 to 140": 3, "140 to 160": 3, "over 160": 5}, "percent_of_heat_by_branch": {"1": 25, "2": 30, "3": 23, "4": 3, "5": 3, "6": 1, "7 to 60": 15}, "modes_that_carry_the_most_heat": [{"branch": 3, "at": "q = (1/5, 0, 0)", "equivalent_wavevectors": 6, "frequency_cm-1": 44, "speed_km_per_s": 5.4, "lifetime_ps": 25, "percent_of_heat": 7.0}, {"branch": 2, "at": "q = (1/5, 0, 0)", "equivalent_wavevectors": 6, "frequency_cm-1": 24, "speed_km_per_s": 3.0, "lifetime_ps": 65, "percent_of_heat": 5.5}, {"branch": 3, "at": "q = (0, 1/5, 1/5)", "equivalent_wavevectors": 6, "frequency_cm-1": 54, "speed_km_per_s": 5.2, "lifetime_ps": 20, "percent_of_heat": 4.3}, {"branch": 1, "at": "q = (1/5, 0, 0)", "equivalent_wavevectors": 6, "frequency_cm-1": 20, "speed_km_per_s": 2.5, "lifetime_ps": 71, "percent_of_heat": 4.2}, {"branch": 3, "at": "q = (1/5, 0, 1/5)", "equivalent_wavevectors": 6, "frequency_cm-1": 53, "speed_km_per_s": 5.2, "lifetime_ps": 16, "percent_of_heat": 3.4}, {"branch": 2, "at": "q = (1/5, 0, 1/5)", "equivalent_wavevectors": 6, "frequency_cm-1": 29, "speed_km_per_s": 2.9, "lifetime_ps": 48, "percent_of_heat": 3.1}, {"branch": 2, "at": "q = (0, 0, 1/5)", "equivalent_wavevectors": 2, "frequency_cm-1": 16, "speed_km_per_s": 2.6, "lifetime_ps": 150, "percent_of_heat": 2.5}, {"branch": 1, "at": "q = (0, 0, 1/5)", "equivalent_wavevectors": 2, "frequency_cm-1": 16, "speed_km_per_s": 2.6, "lifetime_ps": 150, "percent_of_heat": 2.5}], "heat_capacity_weighted_anharmonic_linewidth_percent_of_frequency": 3.9, "cubic_forces_at_classical_thermal_displacements_percent_of_harmonic": 22, "four_phonon_percent_of_heat_carrying_phonons_scattering": 6, "tunnelling_percent_of_conductivity": 12}, "ground_state": {"method": "r²SCAN", "program": "dft", "energy_above_hull_meV_per_atom": 8, "magnetic_order": "antiferromagnetic"}, "notes_on_the_results": {"notes": ["The conductivity would be 5% higher without four-phonon scattering, and unchanged in the relaxation-time approximation.", "Our own correction for the longest sound waves, which phono3py's mesh samples poorly, gives 15% of the conductivity.", "Tunnelling isn't calculated again for the mean values without four-phonon scattering, with one isotope of each element and in grains, but is held at 0.63 W/(m K).", "By the fitted force constants, the lowest optical mode at Γ is 78 cm⁻¹, with 77% of its kinetic energy on Gd, 13% on In (12% on In1) and 10% on O; and the lowest mode of the waves that double the cell, at q = (1/2, 0, 1/2), is 56 cm⁻¹, with 73% of its kinetic energy on Gd, 17% on In (17% on In2) and 11% on O.", "A separate calculation of its harmonic spectrum, by frozen waves, found no imaginary mode at its own wavevectors.", "The remaining notes are on the crystal's structure and ground state.", "Learned potentials relaxed some other structures of this formula and put them higher, and DFT didn't calculate them, so one may still be lower."]}, "run_times": {"this_property": ["Drawing of randomly displaced supercells: 3 s on 4 vCPUs (AMD EPYC).", "r²SCAN single point, 74 runs (spin-polarised): from 17 s (60 atoms, 4 k-points) to 92 s (100 atoms, 2×2×2 k-mesh) on 16 vCPUs (AMD EPYC), summing to 49 min.", "PBEsol single point (20 atoms, 32 k-points, spin-polarised): 18 s on 4 vCPUs (AMD EPYC).", "PBEsol single point (20 atoms, 128 k-points, spin-polarised): 19 s on 16 vCPUs (AMD EPYC).", "PBEsol relaxation (20 atoms, 32 k-points, spin-polarised, 6 steps): 12 s on 16 vCPUs (AMD EPYC).", "PBEsol single point with band energies, 3 runs (20 atoms, 128 k-points, spin-polarised): from 20 s (bands at 17 k-points) to 39 s (bands at 55 k-points) on 16 vCPUs (AMD EPYC), summing to 82 s.", "PBEsol DFPT permittivity and Born charges with their ground state (20 atoms, 32 k-points, 144-point k-mesh for the field's response in a reduced basis, spin-polarised): 3.9 min on 16 vCPUs (AMD EPYC).", "phono3py and FourPhonon, phonon Boltzmann transport with three-phonon scattering and randomly sampled four-phonon processes, after a fit of force constants to given forces (20 atoms, 375 three-phonon q-points): 9.2 min on 16 vCPUs (Intel Xeon).", "Together these used 17 vCPU-hours."]}}